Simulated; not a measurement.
{"property": "cleavage", "host": "Al3Sc", "host_structure": "L1₂", "plane": "(1 1 1)", "series": ["The cleavage of L1₂ Al3Sc", "The cleavage of L1₂ crystals on (1 1 1)"], "definition": "The work of separation is the energy to part the crystal at a cut, per unit area, and so is the sum of the two new faces' energies. The rigid one moves the two sides apart with no atom relaxed, and the traction is its slope with the opening. The cut is the one with the lowest relaxed work that was found in the plane's own cell, and the lowest work also counts any wider cell that was searched. Griffith's toughness is the stress intensity at which a sharp mode-I crack on this plane releases the lowest work, by anisotropic elasticity in plane strain. It is given as a range over the directions of the crack's front. It leaves out lattice trapping and plastic flow, so a ductile metal's real toughness is far higher. The z axis is the plane's normal, so a slab's upper face is (1 1 1).", "method": "r²SCAN in VASP 6.6.1 (a patched build), on 28 atoms that are 16.5 Å thick, in a cell of 5.77 × 5.77 Å at 60°, with about 12.5 Å of vacuum once they're apart. The learned potential PET-MAD ranked 4 cuts of the plane's own cell, and searched the lowest for other forms, in 38 relaxations from shakes and bursts of heat. It searched 1 doubled cell likewise, for reconstructions and stepped cuts, in 129 more. r²SCAN then relaxed the starts that are listed, and every value and structure here is DFT's. No atom was added or removed, and a reconstruction of a longer period would be missed. Proposed forms in which a layer peels off were left out, since in a metastable crystal they begin another phase. So were clean faces on which the search's heat or hard shakes had put an atom on another element's site, or sunk one metal below another, which takes diffusion. The slab's middle, with 4 of its atoms, was held as in the crystal. The rest was relaxed on 25 k-points, and the energy is on 64 k-points, with Methfessel–Paxton smearing of 0.2 eV and, where its faces differ, a dipole correction. A relaxation had that only if the slab has a gap and its two vacuum levels differ by over 1 eV. The closed cell has the same points in the plane, and its cut was opened by lengthening its third vector, with fewer points along that as it opens, which can move the curve's tail by up to 3% of the work. All values are from plane waves to 600 eV and the PAW datasets Al and Sc_sv_GW. Stresses were corrected for the basis's Pulay stress. Moments, parallel on each face, were tried on any d elements among the atoms that lose bonds. A magnetic state is given if it's over 4 meV lower, so where moments are just setting in, a traction can be too high by a few per cent of the peak. PBEsol, RPBE and r²SCAN+rVV10 repeated the key energies, and the traction at r²SCAN's peak, as single points on its structures, strained to their own lattices, but for r²SCAN+rVV10, which is on r²SCAN's. The other functionals had the starting moments of r²SCAN's magnetic states, and tried no others. Bader's charges are from critic2. Neighbours are listed out to 3.52 Å, or to 1.22 times the nearest one's distance if that is more, and gaps are those on the k-mesh. There is no spin–orbit coupling, zero-point motion or temperature.", "known_errors": "The main method missed its check against published measurements, most of them taken from abstracts or at second hand: Griffith's toughness was off by 64% (1.3 MPa√m) at the median of 12 measured planes of metallic crystals, and too low in 9, as plastic flow adds to the real one, and the order was right in 60% of the pairs whose measurements differ by over 30%. The plane of lowest toughness was one that is seen to cleave most readily in 36 of 47 crystals. In a sample of planes, a finer k-mesh or a thicker slab moved the work by under 1%, but by 3% where a face reconstructs deeply. Single points in a second code, our DFT code, on the same structures gave most works within 2%, and all within about 4%. With dispersion a slab still attracts its images: twice the vacuum raised such functionals' works by up to 0.013 J/m², which is 3% of a layered crystal's. A harder search of the wider cells was then added wherever a wider form competes, except in metallic elements, but such a plane may have a still lower one. The traction is that of the cut of the lowest rigid work, and on the learned potential another cut's peak is over 10% lower in 4% of planes.", "rigid_work_of_separation_J_per_m2": {"r2SCAN": 2.84, "PBEsol": 2.93, "RPBE": 2.34, "r2SCAN+rVV10": 3.15}, "relaxed_work_of_separation_J_per_m2": {"r2SCAN": 2.71, "PBEsol": 2.8, "RPBE": 2.21, "r2SCAN+rVV10": 3.03}, "agreement_on_the_lowest_work": "The methods span 0.82 J/m², or 31% of their mean size.", "peak_traction_GPa": {"r2SCAN": 19.0, "PBEsol": 18.8, "RPBE": 16.3, "r2SCAN+rVV10": 19.6}, "agreement_on_the_traction": "The methods span 3.3 GPa, or 18% of their mean size.", "opening_at_the_peak_r2SCAN_ang": 0.6, "Griffith_toughness_r2SCAN_MPa_sqrt_m": [0.74, 0.74], "stiffness_along_the_normal_r2SCAN_GPa": 211, "cut": {"bonds_broken_in_the_cell": "6 Al–Al of 2.89 Å, 6 Al–Sc of 2.89 Å", "outermost_atoms": "3 Al + 1 Sc on both faces", "gap_between_its_atomic_planes_ang": 2.36, "bonds_broken_per_nm2": 41.6, "rigid_work_per_broken_bond_r2SCAN_eV": 0.43}, "perfect_crystal_r2SCAN": {"space_group": "Pm-3m (221)", "conventional_cell_to_which_the_indices_refer": {"a_ang": 4.083}, "atoms": [{"element": "Al", "neighbours_ang": "8 Al at 2.887, 4 Sc at 2.887", "bader_charge_e": -0.41}, {"element": "Sc", "neighbours_ang": "12 Al at 2.887", "bader_charge_e": 1.24}]}, "rigid_opening_r2SCAN": {"columns": ["opening_ang", "energy_J_per_m2", "traction_GPa"], "rows": ["0 | 0.0 | -0.24", "0.15 | 0.073 | 9.43", "0.3 | 0.263 | 15.3", "0.45 | 0.517 | 18.2", "0.6 | 0.799 | 19.0", "0.8 | 1.172 | 18.0", "1.05 | 1.588 | 15.1", "1.4 | 2.043 | 10.8", "1.9 | 2.444 | 5.6", "2.6 | 2.691 | 2.12", "3.6 | 2.803 | 0.54", "apart | 2.836 | –"]}, "starts_on_the_coarser_mesh_r2SCAN": [{"start": "the rigid cut", "work_J_per_m2": 2.71, "ended": "as the one given"}, {"start": "a shake of the best", "work_J_per_m2": 2.71}], "relaxed_slab_r2SCAN": {"work_function_eV": 4.37, "outermost_atoms_of_either_face": [{"element": "Al", "depth_ang": 0.0, "moved_outwards_ang": 0.12, "moved_sideways_ang": 0.03, "neighbours_ang": "2 Al at 2.838, 2 Sc at 2.892, 4 Al at 2.939, 1 Sc at 3.025", "bader_charge_e": -0.35}, {"element": "Sc", "depth_ang": 0.16, "moved_outwards_ang": -0.05, "moved_sideways_ang": 0.0, "neighbours_ang": "3 Al at 2.838, 6 Al at 2.892", "bader_charge_e": 1.29}, {"element": "Al", "depth_ang": 2.44, "moved_outwards_ang": 0.03, "moved_sideways_ang": 0.03, "neighbours_ang": "1 Sc at 2.838, 2 Al at 2.843, 3 Sc at 2.889, 2 Al at 2.918, 2 Al at 2.931, 2 Al at 2.942", "bader_charge_e": -0.47}], "structure": {"cell_ang": [[5.774, 0.0, 0.0], [2.887, 5.0, 0.0], [0.0, 0.0, 26.6]], "atoms_ang": ["Al 1.419 -0.819 6.135", "Al 0.000 1.639 6.135", "Al -1.419 -0.819 6.135", "Sc 2.887 1.667 6.298", "Al 4.353 0.821 8.577", "Al 2.887 3.359 8.577", "Al 1.421 0.821 8.577", "Sc 5.774 3.334 8.641", "Al 7.223 2.497 10.965", "Al 5.774 5.007 10.965", "Al 4.324 2.497 10.965", "Sc 8.661 5.000 10.959", "Al 10.104 4.167 13.322", "Al 8.661 6.667 13.322", "Al 7.217 4.167 13.322", "Sc 11.548 6.667 13.322", "Al 12.985 5.837 15.678", "Al 11.548 8.327 15.678", "Al 10.110 5.837 15.678", "Sc 14.435 8.334 15.685", "Al 15.856 7.513 18.066", "Al 14.435 9.975 18.066", "Al 13.014 7.513 18.066", "Sc 17.322 10.001 18.003", "Al 18.790 9.153 20.509", "Al 17.322 11.696 20.509", "Al 15.854 9.153 20.509", "Sc 20.209 11.668 20.345"]}}, "run_times": ["r²SCAN relaxation of the crystal, in VASP (4 atoms): 341 s on 16 vCPUs (AMD EPYC).", "a search of cuts and their faces on the learned potential PET-MAD (28 atoms): 162 s on 16 vCPUs (AMD EPYC).", "r²SCAN relaxation of a slab, in VASP (28 atoms): 367 s on 32 vCPUs (Intel Xeon).", "r²SCAN trial of moments, in VASP (28 atoms): 268 s on 32 vCPUs (AMD EPYC).", "r²SCAN relaxation of a slab, from a shake, in VASP (28 atoms): 898 s on 32 vCPUs (AMD EPYC).", "r²SCAN single point of the closed cell, in VASP (28 atoms): 281 s on 32 vCPUs (AMD EPYC).", "r²SCAN single point of a slab, in VASP, 2 runs (28 atoms): 295 to 631 s each on 32 vCPUs (AMD EPYC).", "r²SCAN single point of a partly opened cut, in VASP, 10 runs (28 atoms): 253 to 441 s each on 32 vCPUs (AMD EPYC, Intel Xeon).", "PBEsol relaxation of the crystal, in VASP (4 atoms): 27 s on 16 vCPUs (AMD EPYC).", "PBEsol single point of the closed cell, in VASP (28 atoms): 183 s on 32 vCPUs (AMD EPYC).", "PBEsol single point of a slab, in VASP, 2 runs (28 atoms): 108 to 177 s each on 32 vCPUs (AMD EPYC).", "PBEsol single point of a partly opened cut, in VASP (28 atoms): 195 s on 32 vCPUs (AMD EPYC).", "RPBE relaxation of the crystal, in VASP (4 atoms): 42 s on 16 vCPUs (Intel Xeon).", "RPBE single point of the closed cell, in VASP (28 atoms): 110 s on 32 vCPUs (AMD EPYC).", "RPBE single point of a slab, in VASP, 2 runs (28 atoms): 165 to 191 s each on 32 vCPUs (AMD EPYC, Intel Xeon).", "RPBE single point of a partly opened cut, in VASP (28 atoms): 130 s on 32 vCPUs (AMD EPYC).", "r²SCAN+rVV10 single point of the closed cell, in VASP (28 atoms): 177 s on 32 vCPUs (Intel Xeon).", "r²SCAN+rVV10 single point of a slab, in VASP, 2 runs (28 atoms): 248 to 432 s each on 32 vCPUs (AMD EPYC, Intel Xeon).", "r²SCAN+rVV10 single point of a partly opened cut, in VASP (28 atoms): 374 s on 32 vCPUs (Intel Xeon).", "a search of faces in a wider cell on the learned potential PET-MAD (56 atoms): 687 s on 16 vCPUs (AMD EPYC).", "r²SCAN phonons and stiffness of the unstrained crystal, in VASP (32 atoms): 1,133 s on 32 vCPUs (AMD EPYC)."]}